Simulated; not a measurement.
{"formula": "ZrV2O7", "space_group": "Pa-3", "property": "electric field gradients and quadrupole couplings", "method": {"name": "r²SCAN", "program": "dft", "known_error": "In our tests on 74 crystals, 83 quadrupole couplings of various elements lay typically 10% from the measured ones, and within 25% four times in five, though small ones can be far off."}, "notes": ["The gradients are for atoms at rest. Vzz is the tensor's principal value of largest size. A coupling is the size of eQVzz/h, for the isotope's tabulated quadrupole moment Q (Stone, IAEA, INDC(NDS)-0833, 2021). A site's number counts its element's sites in the structure's order.", "The remaining notes are on the crystal's structure and ground state.", "In our tests on thirteen oxides of pentavalent V, the gap in r²SCAN was from 13% narrower than the measured one to 30% wider, and more often wider."], "structure": {"cell": {"a": 8.914}, "sites": [["Zr", "4a", 0, 0, 0], ["V", "8c", 0.3858, 0.3858, 0.3858], ["O", "4b", 0.5, 0.5, 0.5], ["O", "24d", 0.0635, 0.7051, 0.4082]], "relaxed_in": "r²SCAN", "starting_structure": "a calculated one from the Materials Project"}, "values": {"sites": {"Zr": {"Vzz_1e21_V_per_m2": 0.41, "asymmetry": 0.0, "isotope": "91Zr", "quadrupole_coupling_size_MHz": 1.74, "highest_NQR_line_MHz": 0.523}, "V": {"Vzz_1e21_V_per_m2": 2.34, "asymmetry": 0.0, "Vzz_axis": "along ⟨111⟩ (towards a neighbouring O)", "isotope": "51V", "quadrupole_coupling_size_MHz": 2.94, "highest_NQR_line_MHz": 0.63}, "O1": {"Vzz_1e21_V_per_m2": 4.72, "asymmetry": 0.0, "isotope": "17O", "quadrupole_coupling_size_MHz": 2.92, "highest_NQR_line_MHz": 0.877}, "O2": {"Vzz_1e21_V_per_m2": 2.52, "asymmetry": 0.74, "isotope": "17O", "quadrupole_coupling_size_MHz": 1.56, "highest_NQR_line_MHz": 0.431}}}, "ground_state": {"method": "r²SCAN", "program": "dft", "energy_above_hull_meV_per_atom": 0, "magnetic_order": "none"}, "notes_on_the_results": {"notes": ["By Löwdin's projections, V's d orbitals hold 3.22 electrons, and dxy + dx²−y² − (dxz + dyz)/2 − dz² is +0.11, with z along the axis of Vzz. These counts move charge from anions to cations, so they compare only between sites with like neighbours, and to about 0.03 electron. A positive imbalance makes Vzz more positive, but uneven p orbitals, which aren't counted, often outweigh it."]}, "run_times": {"this_property": ["r²SCAN single point with electric field gradients (40 atoms, 54 k-points): 7 s on 16 vCPUs (AMD EPYC).", "r²SCAN single point (40 atoms, 54 k-points): 11 s on 16 vCPUs (AMD EPYC).", "Together these used 4.8 vCPU-minutes."]}}